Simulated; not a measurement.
{"formula": "Rh2S3", "space_group": "Pbcn", "property": "relaxed structure and formation energy", "method": {"name": "r²SCAN", "program": "dft", "known_error": "On compounds other than oxides and halides in our tests, it missed measured formation enthalpies by 0.06 eV per atom and volumes by 1.6% on average. Its competing phases and elements may have used one too. Put on one zero, their energies agreed within 0.13 meV per atom in nine of ten, but about one magnetic run in fifty ended in another state."}, "notes": ["A learned potential took the relaxation's first steps, and DFT finished it. No distortion of lower symmetry was looked for, except any that an order of spins or orbitals brings, so the crystal may be unstable against one.", "The hull is built from a list of measured and predicted phases of these elements, in the same method. Most of those were relaxed by a learned potential and then loosely by DFT, which in a few left the potential's cell as it was.", "In our tests the cohesive energies of 22 transition metals missed by 0.4 eV per atom on average, and a compound carries its elements' errors in proportion.", "A label such as S1 counts that element's sites, in the structure's order.", "The formation energy is relative to fcc Rh and orthorhombic S₈."], "caution": "Some of these results are doubtful; see the notes after them.", "structure": {"cell": {"a": 8.514, "b": 6.005, "c": 6.163}, "sites": [["Rh", "8d", 0.1064, 0.2487, 0.0327], ["S", "4c", 0, 0.548, 0.25], ["S", "8d", 0.1515, 0.1092, 0.3935]], "relaxed_in": "r²SCAN", "before_relaxation": {"source": "a measured one from the Crystallography Open Database", "space_group": "Pbcn", "cell": {"a": 8.462, "b": 5.985, "c": 6.138}, "sites": [["Rh", "8d", 0.1065, 0.2483, 0.0338], ["S", "4c", 0, 0.5475, 0.25], ["S", "8d", 0.1518, 0.1094, 0.393]]}}, "values": {"formation_energy_eV_per_atom": -0.626, "energy_above_hull_meV_per_atom": 0, "cohesive_energy_eV_per_atom": 4.57, "band_gap_eV": 0.46, "gap_is_direct": true, "least_direct_gap_eV": 0.46, "density_g_per_cm3": 6.37, "volume_Å3_per_atom": 15.75, "magnetic_order": "none", "dimensions_of_bonding": 3, "is_polar": false, "nearest_neighbours_Å": {"Rh–S": 2.31}, "neighbours": {"Rh": "6 S at 2.31 to 2.42 Å [RhS₆ octahedron, angles 79 to 109°]", "S1": "4 Rh (2 at 2.31 and 2 at 2.42 Å)", "S2": "4 Rh (1 at 2.35, 2 at 2.39 and 1 at 2.41 Å)"}, "shortest_distances_of_other_pairs_Å": {"Rh–Rh": 3.23}, "lowest_mixture_of_other_formulas": [{"formula": "Rh3S4", "space_group": "C2/m", "share_of_atoms": 0.7, "formation_energy_eV_per_atom": -0.619, "structure_is_from": "the Materials Project"}, {"formula": "RhS2", "space_group": "Pnma", "share_of_atoms": 0.3, "formation_energy_eV_per_atom": -0.568, "structure_is_by_analogy": true}], "energy_above_that_mixture_meV_per_atom": -22}, "measured": ["Measured at an unlisted temperature: a = 8.462 Å, b = 5.985 Å and c = 6.138 Å (Parthé et al., Acta Crystallographica, 1967; COD 9007492). The relaxed volume is 1.4% larger. In the measured cell, the relaxed fractional coordinates put every atom within 0.01 Å of its measured place.", "The measured enthalpy of formation is −0.54 eV per atom, at 298 K, taken here to be of the form with space group Pbcn (quoted by Stevanović et al., Physical Review B, 2012).", "A measured enthalpy of formation is usually for about 298 K, and from the elements in their standard states. It includes zero-point motion and the heat that the compound and its elements take up from 0 K, which a calculated formation energy leaves out.", "Measured: band gap 0.8 eV (orthorhombic, thermal gap).", "Measured: band gap 0.8 eV (300 K, thermal activation).", "Measured: cohesive energy 4.61 eV per atom.", "Measured: density 6.4 g/cm³ (orthorhombic).", "Measured: density 6.4 g/cm³ (298 K).", "Measured: formation enthalpy -243 kJ/mol (orthorhombic, 298 K).", "Measured: formation enthalpy -262.47 kJ/mol (298 K).", "Measured: volume 15.54 Å³/atom (diffraction)."], "notes_on_the_results": {"notes": ["With a gap as narrow as this crystal's, r²SCAN can put the wrong valley lowest, as it does in Ge.", "Through its 6 S, Rh shares a face with 1 Rh, edges with 2 Rh, and corners with 11 Rh (Rh–S–Rh 110 to 132°).", "Another structure of this formula, one from the Materials Project in space group R-3c, lies 1 meV per atom below the crystal, which counts as a tie, and its volume is about 4% larger.", "The relaxed crystal is itself among the listed phases, one from the Materials Project, and the Materials Project or the COD lists a sample in its space group.", "No moments survive from a start with parallel spins.", "The band gap is direct, at Γ.", "In r²SCAN, a gap as narrow as this crystal's is often half the real one, or less."]}, "run_times": {"relaxation_and_ground_state": ["r²SCAN single point, 2 runs (20 atoms): 10 s (36 k-points, spin-polarised) and 19 s (108 k-points) on 4 vCPUs (AMD EPYC).", "r²SCAN single point (20 atoms, 192 k-points): 12 s on 16 vCPUs (AMD EPYC).", "r²SCAN relaxation (20 atoms, 72 k-points, 6 steps): 6 s on 16 vCPUs (AMD EPYC).", "r²SCAN single point with band energies (20 atoms, 72 k-points, bands at 102 k-points): 16 s on 16 vCPUs (AMD EPYC).", "r²SCAN single point with band energies (20 atoms, 72 k-points, bands at 4 k-points): 9 s on 4 vCPUs (AMD EPYC).", "Together these used 12 vCPU-minutes."]}}